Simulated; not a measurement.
{"formula": "Sc3Cu4Sn2", "space_group": "P-62m", "property": "orbital make-up of the electronic states", "method": {"name": "r²SCAN, with Löwdin's projections of the states", "program": "our DFT code", "known_error": "In our tests on 61 crystals, our DFT code and VASP agreed within 0.05 eV on a centre and 1 point on a share nine times in ten, but another choice of orbitals often changes a share by 10 to 60% of itself, and typically moves a centre by 0.1 eV, or by 0.3 for an early metal's d and 0.7 for a metal's p."}, "notes": ["Our DFT code projects the states on free atoms' orbitals, made orthogonal by Löwdin's method, and our own script averages over energy, so counts and shares are approximate.", "A shell's centre is the mean energy of the middle 80% of its filled states, over all its element's atoms, and its marks are the means around their 10% and 90% points. Its count includes its share of the bonds, so a formally empty shell has one too.", "Energies are from the Fermi level, and states are counted down to −12 eV, or −17 for Sc 3d, Sn 5s and Sn 5p. A shell may have gaps between its marks, so its centre is a mean and needn't be a level. Weight in a distant band can pull a mark far out, and the centre too.", "Densities of states are of both spins, and are converged to about 5%, except beside narrow peaks and in dips. Those at the Fermi level are averaged over about 0.1 eV, so beside a steep edge they take in its tail.", "The rest of the states lies in shells that aren't named, such as most elements' outer s, or in no orbital, as between the atoms. Most metals' empty p shells aren't projected on, so their neighbours' counts and shares take in part of that weight.", "The d shell of Sc is wide enough to take in part of the neighbours' states, so its weight in the filled states and at the Fermi level can be too high.", "These states are calculated without spin–orbit coupling, which would split Sn 5p."], "values": {"filled_shells": {"Sc 3d": {"electrons_per_atom": 1.9, "centre_eV": -1.74, "lower_mark_eV": -5.1, "upper_mark_eV": -0.2}, "Cu 3d": {"electrons_per_atom": 9.7, "centre_eV": -3.03, "lower_mark_eV": -4.0, "upper_mark_eV": -2.1}, "Sn 5s": {"electrons_per_atom": 1.4, "centre_eV": -7.79, "lower_mark_eV": -9.1, "upper_mark_eV": -3.7}, "Sn 5p": {"electrons_per_atom": 3.4, "centre_eV": -2.56, "lower_mark_eV": -4.9, "upper_mark_eV": -0.7}}, "states_at_the_fermi_level_per_eV_per_atom": 0.61, "mean_states_per_eV_per_atom_in_ranges_from_the_fermi_level": {"−1.5 to 0 eV": 0.6, "−0.3 to 0 eV": 0.61, "0 to 0.3 eV": 0.53, "0 to 1.5 eV": 0.49}, "shares_at_the_fermi_level_percent": {"Sc 3d": 57, "Sn 5p": 12, "Cu 3d": 11, "Sn 5s": 1, "the rest": 19}, "states_at_the_fermi_level_per_eV_per_atom_of_its_element": {"Sc 3d": 1.05, "Cu 3d": 0.16, "Sn 5s": 0.015, "Sn 5p": 0.33}}, "structure": {"cell": {"a": 6.666, "c": 4.164}, "sites": [["Sc", "3f", 0.394, 0, 0], ["Cu", "1a", 0, 0, 0], ["Cu", "3g", 0.7789, 0, 0.5], ["Sn", "2d", "1/3", "2/3", 0.5]], "relaxed_in": "r²SCAN", "starting_structure": "a calculated one from the Open Quantum Materials Database"}, "ground_state": {"method": "r²SCAN", "program": "our DFT code", "energy_above_hull_meV_per_atom": 101, "magnetic_order": "none"}, "notes_on_the_results": {"notes": ["Within 1.5 eV of the Fermi level the density of states, per eV and atom and averaged over about 0.1 eV, is highest (1.47) at the upper end of that range. Within 1.5 eV of the Fermi level it is lowest (0.29) at +0.45 eV."]}, "run_times": {"this_property": ["Our DFT code, r²SCAN single point with density of states (9 atoms, 324 k-points, 2,304-point k-mesh for the density of states): 18 s on 16 vCPUs (AMD EPYC)."]}}